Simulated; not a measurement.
{"formula": "FeNi6Au", "space_group": "P4/mmm", "property": "magnetocrystalline anisotropy and orbital moments", "method": {"name": "r²SCAN with spin–orbit coupling, in the projected form, by second variation, summed by tetrahedra", "program": "dft", "known_error": "On 20 ferromagnetic metals in our tests, given their measured structures and orders, it had the measured easy direction for 16 and the anisotropy constant within a factor of two for 10, but another order can reverse its sign. r²SCAN has no unique form for spins that can tilt. On 60 random magnets with small cells, in the DFT code but with smearing, older PAW data and coarser k-meshes, the spin–orbit part in its multicollinear form, which we trust less, differed from the projected form's by a median of 21%, and had the other sign for 6. In the projected form, second variation came within 10% of self-consistent runs for 56 of the 58 of those that had both."}, "notes": ["The anisotropy field is 2K/M, the magnetic hardness is √(K/μ₀M²), and the bound on the energy product is for a coercivity as large as that field.", "With so heavy an element, second variation can be a third off a self-consistent result.", "The anisotropy is for 0 K, and includes the dipolar energy. We haven't tested the orbital moments against measurements.", "An element's sites are numbered as they come in the structure.", "The remaining notes are on the crystal's structure and ground state.", "r²SCAN puts the magnetic metals Cr, Fe and Co too low in energy beside many of their compounds, so one that has been made can seem unstable, most of all where that element is among its competing phases.", "r²SCAN can give a metal moments that are too large, or that the real one lacks, and can choose the wrong order."], "structure": {"cell": {"a": 3.594, "c": 7.162}, "sites": [["Fe", "1a", 0, 0, 0], ["Ni", "1c", 0.5, 0.5, 0], ["Ni", "1d", 0.5, 0.5, 0.5], ["Ni", "4i", 0, 0.5, 0.2345], ["Au", "1b", 0, 0, 0.5]], "relaxed_in": "r²SCAN", "starting_structure": "a guess, made by putting other elements into a known structure and scaling its cell"}, "values": {"anisotropy_constant_MJ_per_m3": 0.67, "anisotropy_energy_meV_per_magnetic_atom": 0.055, "easy_axis": "c", "direction_is_clear_of_the_k_point_error": true, "anisotropy_field_T": 1.9, "magnetic_hardness_parameter": 1.01, "bound_on_the_energy_product_kJ_per_m3": 164, "spin_magnetisation_T": 0.91, "orbital_moments_μB": {"spins along c": {"Fe": 0.051, "Ni1": 0.049, "Ni2": 0.034, "Ni3": 0.045, "Au": 0.037}, "spins along a": {"Fe": 0.05, "Ni1": 0.041, "Ni2": 0.031, "Ni3": 0.044, "Au": 0.024}}}, "ground_state": {"method": "r²SCAN", "program": "dft", "energy_above_hull_meV_per_atom": 54, "magnetic_order": "ferromagnetic"}, "notes_on_the_results": {"notes": ["Spin–orbit coupling is added to the collinear state by second variation. In r²SCAN the spin moments within atomic spheres are Fe 3.14, Ni1 0.83, Ni2 0.72, Ni3 0.75, Au 0.04 μB. The magnetic atoms are taken to be those of Fe, Ni1, Ni2 and Ni3.", "The easy axis is c. Spins at right angles to it, along a, cost 0.055 meV per magnetic atom more, so K = 0.67 MJ/m³, to within about 0.08 from the k-points and how they are summed.", "In meV per magnetic atom, the energy along a less that along c is made of +0.064 from spin–orbit coupling in second variation with smearing, −0.002 from removing the smearing and −0.007 from the dipolar fields between the atoms (without a sample's shape). Half the change in each element's spin–orbit energy is Fe −0.006, Ni +0.014, Au +0.056. That splits what two elements cause together equally between them, and would add up to the first part if second order were exact.", "Orbital moments are means over a site's atoms, projected on orthogonalised (Löwdin) atomic orbitals, in second variation, and positive where parallel to the atom's spin.", "The dipolar part is summed over the spin density of the run without spin–orbit coupling. It leaves out each atom's field on itself, taking an atom to be all the points that lie nearest to it.", "In its projected form, r²SCAN sees the spin density only along the direction that is being tested, so a tilt of the spins away from that direction has no exchange field.", "The finest k-mesh has 11,664 points. The directions' energies are summed on it by tetrahedra, which have no smearing but converge more slowly with the k-mesh. The density, the spin and orbital moments and the elements' shares have a Gaussian smearing of 0.1 eV. The PAW data and the cutoff, of 561 eV, are the defaults of the DFT code."]}, "run_times": {"this_property": ["r²SCAN single point (8 atoms, 432 k-points, spin-polarised): 19 s on 4 vCPUs (Intel Xeon).", "NumPy and SciPy, dipolar sum over the spin density: 4 s on 4 vCPUs (Intel Xeon).", "r²SCAN single point with force-theorem magnetic anisotropy, continued from the converged state, 2 runs (8 atoms, 432 k-points, spin-polarised): 2.8 min (3,456-point k-mesh for the non-self-consistent bands) and 4.5 min (11,664-point k-mesh for the non-self-consistent bands) on 4 vCPUs (Intel Xeon).", "Together these used 31 vCPU-minutes."]}}